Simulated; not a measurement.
{"formula": "LaScAu2", "space_group": "P4/mmm", "property": "Bader charges", "method": {"name": "r²SCAN, with Bader's analysis of the density", "program": "our DFT code", "known_error": "In our tests on over 100 crystals, our DFT code's and VASP's mean charges of an element differed by 0.01 e in the median, and by about 0.3 e at most, in perchlorates, where our DFT code's match a calculation with all the electrons."}, "notes": ["A Bader charge is not an oxidation state: in a salt it's usually smaller, and in an alloy it also counts how the atoms share the space.", "Our own script averages the atoms' charges, and gives any maximum of the density on a bond between two like atoms of a non-metal or metalloid to those atoms.", "Electrons between the atoms, as in an electride, count as an atom's unless the density has a maximum there.", "The values leave out spin–orbit coupling."], "structure": {"cell": {"a": 3.462, "c": 7.523}, "sites": [["La", "1a", 0, 0, 0], ["Sc", "1b", 0, 0, 0.5], ["Au", "2h", 0.5, 0.5, 0.2966]], "relaxed_in": "r²SCAN", "starting_structure": "a calculated one from the Alexandria database"}, "values": {"mean_charges_e": {"La": 1.35, "Sc": 1.67, "Au": -1.51}, "mean_basin_volumes_Å3": {"La": 22.6, "Sc": 10.9, "Au": 28.3}}, "ground_state": {"method": "r²SCAN", "program": "our DFT code", "energy_above_hull_meV_per_atom": 42, "magnetic_order": "none"}, "run_times": {"this_property": ["Our DFT code, r²SCAN single point with Bader charges (4 atoms, 2,352 k-points): 23 s on 4 vCPUs (AMD EPYC)."]}}